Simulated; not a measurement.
{"step": "Ru(C6H6)(chd)* → Ru(C6H6)* + chd*", "covered_by": "chd*, 2 in the cell, or 1.2 a nm²", "abbreviations": {"chd": "1,3-cyclohexadiene, C6H8", "C6H6": "benzene, C6H6"}, "face": "Ru(10-15)", "about": "Part of a network of reactions for the thermal atomic layer deposition of Ru on itself. The slab was cut from the crystal at rev-vdW-DF2's lattice (a = 2.711, c = 4.276 Å), and is 7.2 Å thick, with its lowest 50% of atoms held. It has narrow (0001) terraces, between steps of both close-packed sorts. In rev-vdW-DF2's tests of this slab with Cl, CO and an adatom, a finer k-mesh than the energies' moved an energy of adsorption by up to 0.01 eV (0.6%), a wider cell (where the site was the same) by 0.01 eV (0.6%), and more held layers by 0.13 eV (7.0%), where the percentages are of those energies' mean size.", "method": "Plane-wave PAW DFT in our DFT code. rev-vdW-DF2 made the structures and vibrations, from starts that learned potentials proposed, and r²SCAN+rVV10, optB88-vdW and RPBE are single points on those structures. optB88-vdW is close kin to rev-vdW-DF2, so their agreement shows little. RPBE has no dispersion, so it binds large fragments too weakly, to the slab and to each other. A star marks what is adsorbed. Energies are electronic, with no zero-point energy unless they say so. PET-MAD ran with D3 dispersion. The slab is Ru100, with its lowest 50 atoms held, in a cell of 1.69 nm² by 25 Å, with a dipole correction. Its k-mesh is 2×2 shifted for structures and 2×2 shifted for energies, which are extrapolated from a Gaussian smearing of 0.2 eV. Each energy had a search for lower electronic states. rev-vdW-DF2's also tested for a magnet, and the other methods have spin only where it found one. In a bond or a structure the slab's atoms are marked (s) and the layer's (l), and z is from the slab's highest atom under the layer alone. Atoms count as bonded within 1.22 times the sum of their covalent radii plus 0.1 Å, and hollows of different stacking aren't told apart. Wavenumbers are with the slab held still, so by the reduced mass the stretch of a bond to one of its atoms is too low, by up to about half where that atom is much the lighter. The layer is held still too, so the stretch of a heavy atom's bond to one of its light atoms can be several times too low. The layer's copies are spectators, and whatever the equation names is added to them. Every structure has that same count, which stay whole on the slab but are arranged anew, and its energy is taken against the layer alone, as its own search arranged it, which needn't be the lowest way. What is added can squeeze the spectators into the rest of a small cell, which can cost more than on a wide face at this coverage. Only a metal atom that is added, bare or in a complex, may bond to spectators, and not if one of its ligands is their like. Any other bond to one counts as another species, and so as another step. Whether such a layer would form, or last at a process's temperature, isn't tested here. Each reactant and product is at its lowest found, in a cell of its own with the whole layer. But Ru(C6H6)(chd)* was sought by landing the free molecule, so a lower form may lie behind a barrier. A path may pass through such a form, and the values still count from the given one.", "the_layer_alone_in_rev-vdW-DF2": {"copies_by_their_bonds": {"C to 1 Ru (×4)": 2}}, "search": "The learned potential PET-MAD began 32 scans, tried tops in 176 further arrangements of the spectators, and refined the lowest. DFT tried 3 of its lowest paths, and a lower one may exist. Moves between sites, of the spectators too, are taken to be faster than the step.", "known_errors": ["Against 15 barriers of small molecules on Ru, Rh, Ir and NiAl, derived from measurements (three are those of functionals that match molecular beams, one of them RPBE), the mean absolute error was 0.41 eV (46% of the mean size) in rev-vdW-DF2, 0.50 (55%) in r²SCAN+rVV10, 0.35 (39%) in optB88-vdW and 0.16 (18%) in RPBE. On average rev-vdW-DF2 put the 7 from the gas 0.56 eV (77%) too low, the 5 splittings on the surface 0.29 eV (31%) too low and the 3 recombinations 0.28 eV (22%) too high. In rev-vdW-DF2, 29 differences between them of over 0.2 eV (0.87 on average) were 58% off, and 86% had the right sign. So rev-vdW-DF2 missed our pass mark (0.2 eV and 25%, with differences under 50% off and 85% right in sign). RPBE met it. Trends between faces are barely tested. No measured case had a halogen, a precursor or a large ligand, or was on Mo or a silicide.", "In all 26 whole reactions that were checked against tabulated enthalpies (of metal halides, carbonyls and RuO₄), all four methods put the way from the gaseous precursor to the film too far uphill, by a mean 1.6 to 1.9 eV a molecule (47% to 57% of the mean size). Their spread doesn't show this error, and how it's shared among the steps is unknown.", "That check is of clean faces. Among spectators only two values were checked, water's binding among O on Ru and CO's barrier to burning among O on Rh (with 0.44 of a layer, against the measured 0.5), and the mean absolute error was 0.18 eV (20% of the mean size) in rev-vdW-DF2, 0.33 (37%) in r²SCAN+rVV10, 0.18 (21%) in optB88-vdW and 0.27 (30%) in RPBE. These are too few for a pass.", "A lower arrangement may exist. A fragment that is no step's reactant has seldom had such a start.", "Of 161 random states and tops on covered faces, a search twice as long from another seed found one lower by over 0.1 eV for 29 (18%), by 1.12 eV at most, and only a higher one for 25. It found one for 1 of the 2 that had none.", "In 14 random cases with no spin in the narrower cells, VASP's r²SCAN+rVV10 gave the saddles' heights over their two ends within 0.008 eV of this program's on average (1.0% of their mean size), and 0.04 eV at worst."], "outcome": "The top is a saddle that was converged on DFT's forces, with a negative curvature along its mode. DFT relaxations from its two sides gave the structures before and after it. Those could stop at 0.05 eV/Å, so either may be a shelf and no true minimum. It's the highest point of a path of several stages, not all of which DFT followed. The reactants are still whole on both sides of this saddle, so it only changes how they're bound. A further search went on from there towards the products, and its top lies 0.56 eV lower in rev-vdW-DF2.", "top_above_the_reactants_eV": {"covered": {"rev-vdW-DF2": 0.11, "r²SCAN+rVV10": 0.14, "optB88-vdW": 0.09, "RPBE": 0.26, "range": "0.17 eV, 113% of their mean size (0.05 eV without RPBE)"}, "clean": {"rev-vdW-DF2": 0.35, "r²SCAN+rVV10": 0.41, "optB88-vdW": 0.22, "RPBE": 0.39}}, "top_above_the_free_molecule_eV": {"covered": {"rev-vdW-DF2": -3.15, "r²SCAN+rVV10": -3.61, "optB88-vdW": -2.98, "RPBE": 0.05, "range": "3.66 eV, 150% of their mean size (0.63 eV without RPBE)", "signs": "differ, but only by RPBE's"}, "clean": {"rev-vdW-DF2": -3.73, "r²SCAN+rVV10": -4.27, "optB88-vdW": -3.57, "RPBE": -0.64}}, "rise_of_the_top_from_the_clean_face_eV": {"rev-vdW-DF2": 0.58, "r²SCAN+rVV10": 0.66, "optB88-vdW": 0.59, "RPBE": 0.69, "range": "0.11 eV, 17% of their mean size (0.08 eV without RPBE)", "signs": "agree"}, "entrance": "PET-MAD pressed the molecule through the layer onto the slab and lifted it off in several ways, and DFT relaxed only the highest point of the lowest one or two, with the height of its centre held and springs that keep its bonds from stretching far, which can raise it. A point whose layer then moved by over 0.8 Å is passed over, so the easiest way in may be lower. It lay 5.4 Å from the slab, and at -0.14 eV against the free molecule in rev-vdW-DF2. So no clear barrier over the gas was seen, but the potential may hide one further in. The layer moved by up to 0.4 Å in that relaxation, so a point further in may lie higher.", "rates": {"about": "By transition-state theory, at kT/h over the highest in free energy of the top and the two sides, with no tunnelling, diffusion or count of equivalent paths. Where two fragments meet, a constant is per site, and is to be multiplied by both coverages. The adsorbate's atoms vibrate harmonically on a rigid slab, with imaginary modes and those under 50 cm⁻¹ raised to that, which understates the entropy of what is loosely bound. They leave out the layer's own vibrations and the entropy of its arrangements. The products apart have no energy here, so no rise to them is counted.", "°C": [200, 300, 400], "forward": {"rev-vdW-DF2_zero_point_change_to_the_top_eV": -0.01, "rev-vdW-DF2_prefactor_over_the_top_at_300_°C_per_s": "2.3e+12", "log10_rate_constant_per_s": {"rev-vdW-DF2": [11.3, 11.5, 11.6], "r²SCAN+rVV10": [11.0, 11.2, 11.4], "optB88-vdW": [11.5, 11.7, 11.8], "RPBE": [9.7, 10.2, 10.5], "range": [1.8, 1.5, 1.3], "range_without_RPBE": [0.5, 0.5, 0.4]}}, "from_the_gas": {"about": "Of an ideal gas that is trapped at every collision, and then either leaves or takes this step, on 15 sites a nm². It assumes a free way to where the path begins, which may be a ready hole in the layer, so the real chance may be orders of magnitude lower.", "collisions_per_site_and_s_at_10_Pa": [5000.0, 4600.0, 4200.0], "log10_chance_per_collision_if_the_way_in_is_free": {"rev-vdW-DF2": [0.0, 0.0, 0.0], "r²SCAN+rVV10": [0.0, 0.0, 0.0], "optB88-vdW": [0.0, 0.0, 0.0], "RPBE": [-5.9, -5.9, -5.9], "range": [5.9, 5.9, 5.9], "range_without_RPBE": [0.0, 0.0, 0.0]}}}, "in_rev-vdW-DF2": {"apart": {"Ru(C6H6)(chd)*": "Ru to 5 Ru; C to 1 Ru (×7)"}, "along_the_path": {"before": {"eV_against_the_top_on_the_structures_mesh": -0.05, "parting_Ru1–C2_Å": 2.17, "bonded": "Ru to 5 Ru; C to 1 Ru (×7); H to 1 Ru"}, "top": {"eV_against_the_top_on_the_structures_mesh": 0.0, "parting_Ru1–C2_Å": 2.18, "bonded": "Ru to 5 Ru; C to 1 Ru (×7); H to 1 Ru"}, "after": {"eV_against_the_top_on_the_structures_mesh": -0.19, "parting_Ru1–C2_Å": 2.18, "bonded": "Ru to 5 Ru; C to 1 Ru (×7); H to 1 Ru"}}, "at_the_top": {"bonds_to_the_slab_Å": {"Ru1–Ru(s)": [2.63, 2.65, 2.72, 2.89, 2.96], "C2–Ru(s)": [2.41], "C4–Ru(s)": [2.28], "H5–Ru(s)": [1.96], "C16–Ru(s)": [2.15], "C18–Ru(s)": [2.19], "C20–Ru(s)": [2.32], "C22–Ru(s)": [2.15], "C24–Ru(s)": [2.27]}, "own_bonds_Å": {"Ru1–C2": 2.18, "Ru1–C4": 2.19, "C2–C4": 1.45, "C4–H5": 1.15, "Ru1–C6": 2.21, "C4–C6": 1.45, "C6–C8": 1.52, "C8–C11": 1.54, "Ru1–C14": 2.31, "C2–C14": 1.42, "C11–C14": 1.52, "C16–C18": 1.43, "C18–C20": 1.45, "C20–C22": 1.42, "C22–C24": 1.43, "Ru1–C26": 2.34, "C16–C26": 1.47, "C24–C26": 1.49}, "bader_charge_e": -0.48, "bader_charges_e": {"Ru1": 0.37, "C2": -0.17, "C4": -0.21, "C6": -0.09, "C8": 0.05, "C11": 0.04, "C14": -0.09, "C16": -0.11, "C18": -0.11, "C20": -0.09, "C22": -0.11, "C24": -0.11, "C26": -0.17}, "work_function_eV": {"the_layer_alone": 4.21, "with_it": 3.7}, "wavenumbers_cm-1": "235i 70 87 97 106 126 134 150 187 193 217 236 283 289 299 337 361 415 466 520 527 529 548 553 579 716 731 746 758 781 807 826 833 845 850 872 891 895 912 920 944 964 980 981 1007 1023 1068 1080 1091 1102 1119 1147 1206 1221 1230 1248 1289 1300 1333 1356 1359 1363 1399 1402 1428 1434 1450 2431 2625 2903 2915 2942 2960 3018 3028 3039 3050 3057 3078 3089 3098", "to_the_nearest_spectators_Å": ["H19–H(l) 1.92", "H19–H(l) 2.08"], "structure_Å": "Ru1 0.00 0.00 1.02; C2 1.42 1.10 2.25; H3 2.12 1.94 1.96; C4 1.86 -0.28 2.14; H5 2.96 -0.55 1.96; C6 0.89 -1.24 2.62; H7 1.10 -2.28 2.36; C8 0.22 -1.01 3.96; H9 0.88 -1.39 4.76; H10 -0.70 -1.60 4.02; C11 -0.08 0.49 4.18; H12 0.55 0.90 4.99; H13 -1.12 0.64 4.52; C14 0.19 1.30 2.92; H15 -0.25 2.30 2.87; C16 -2.70 -1.58 1.89; H17 -2.04 -2.32 2.35; C18 -4.10 -1.84 1.85; H19 -4.47 -2.83 2.12; C20 -5.05 -0.74 1.83; H21 -6.11 -0.96 1.94; C22 -4.59 0.59 2.02; H23 -5.26 1.39 2.35; C24 -3.22 0.86 1.70; H25 -2.86 1.89 1.83; C26 -2.19 -0.20 1.83; H27 -1.59 0.03 2.71; Ru(s) 0.69 0.05 -1.60; Ru(s) -0.61 -2.22 -0.84; Ru(s) -1.91 0.16 -0.78; Ru(s) 2.67 -0.48 0.02; Ru(s) 1.43 2.00 0.02; Ru(s) -3.22 -2.07 -0.14; Ru(s) -4.47 0.37 -0.12; H(l) -6.13 -3.48 2.84; H(l) -2.98 -4.26 2.38"}}, "notes": ["The two faces' tops are bound in unlike ways, so their difference includes a change of path."], "doubts": ["Some of these results are doubtful; see the notes after them."], "notes_on_the_results": {"doubts": ["Ru(C6H6)(chd)* has a ring that lies on the surface, and holds its Ru by only one carbon, so it's well on the way to splitting.", "Ru(C6H6)(chd)* on the clean face has a ring that lies on the slab, and holds its Ru by only one carbon, so it's well on the way to splitting.", "In rev-vdW-DF2 2 of 4 starts of Ru(C6H6)(chd)* on the clean face didn't stay as they were. The lowest of those became Ru(chd)* + C6H6*, 0.92 eV below the given state, which may be short-lived."]}, "run_times": ["a search for a fragment's layers with the learned potential PET-MAD (198 atoms): 7,000 s on 16 vCPUs (AMD EPYC).", "anneals by molecular dynamics, and relaxations with a learned potential, and not DFT (128 atoms): 88 s on one shared H100.", "relaxations with a learned potential, and not DFT (128 atoms): 2 s on one shared H100.", "rev-vdW-DF2 relaxation of a slab in our DFT code, 4 runs (128 atoms): 254 to 761 s each on 16 vCPUs (AMD EPYC).", "rev-vdW-DF2 single point on a slab in our DFT code, with a search for lower electronic states, 3 runs (128 to 155 atoms): 129 to 1,183 s each on 16 vCPUs (AMD EPYC, Intel Xeon).", "a search for a fragment's poses with the learned potential PET-MAD (127 atoms): 1,795 s on 16 vCPUs (AMD EPYC).", "a search for a step's saddles with the learned potential PET-MAD, 3 runs (127 to 155 atoms): 2,947 to 8,944 s each on 16 vCPUs (AMD EPYC).", "a search for a fragment's poses among spectators with the learned potential PET-MAD (155 atoms): 2,816 s on 16 vCPUs (AMD EPYC).", "rev-vdW-DF2 search for a saddle and its ends in our DFT code, with the learned potential PET-MAD choosing the steps, 2 runs (155 atoms): 2,851 to 2,915 s each on 16 vCPUs (AMD EPYC, Intel Xeon).", "r²SCAN+rVV10 single point on a slab in our DFT code, with a search for lower electronic states, 2 runs (128 to 155 atoms): 284 to 473 s each on 16 vCPUs (AMD EPYC, Intel Xeon).", "optB88-vdW single point on a slab in our DFT code, with a search for lower electronic states, 2 runs (128 to 155 atoms): 104 to 134 s each on 16 vCPUs (AMD EPYC).", "RPBE single point on a slab in our DFT code, with a search for lower electronic states, 2 runs (128 to 155 atoms): 68 to 96 s each on 16 vCPUs (AMD EPYC, Intel Xeon).", "rev-vdW-DF2 force constants of an adsorbate by finite differences in our DFT code, 5 runs (155 atoms): 1,340 to 5,045 s each on 16 vCPUs (AMD EPYC, Intel Xeon)."]}